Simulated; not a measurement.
{"formula": "LaTa2Ru3", "space_group": "P4/mmm", "property": "relaxed structure and formation energy", "method": {"name": "r²SCAN", "program": "dft", "known_error": "On alloys and other crystals with few anions or none in our tests, it missed measured formation enthalpies by 0.05 eV per atom and volumes by 1.5% on average. Its competing phases and elements may have used any of our builds. Put on one zero, their energies agreed within 0.13 meV per atom in nine of ten, but about one magnetic run in fifty ended in another state."}, "notes": ["A learned potential took the relaxation's first steps, and DFT finished it. No distortion of lower symmetry was looked for, except any that an order of spins or orbitals brings, so the crystal may be unstable against one.", "The values with spin–orbit coupling rest on a further run, with no atom moved. All the others leave it out.", "The hull is built from a list of measured and predicted phases of these elements, in the same method. Most of those were relaxed by a learned potential and then loosely by DFT, which in a few left the potential's cell as it was.", "In our tests the cohesive energies of 22 transition metals missed by 0.4 eV per atom on average, and a compound carries its elements' errors in proportion.", "The states at the Fermi level are averaged over about 0.1 eV.", "A label such as Ru1 counts that element's sites, in the structure's order.", "Our list of phases has no other structure of this formula, so none was compared."], "values": {"formation_energy_eV_per_atom": -0.379, "energy_above_hull_meV_per_atom": 13, "cohesive_energy_eV_per_atom": 6.83, "band_gap_eV": 0.0, "states_at_fermi_level_per_eV_per_atom": 0.62, "unenhanced_sommerfeld_coefficient_mJ_per_K2_per_mol_of_atoms": 1.45, "density_g_per_cm3": 12.41, "volume_Å3_per_atom": 17.93, "magnetic_order": "none", "formation_energy_with_spin_orbit_eV_per_atom": -0.385, "band_gap_with_spin_orbit_eV": 0.0, "states_at_fermi_level_with_spin_orbit_per_eV_per_atom": 0.63, "dimensions_of_bonding": 3, "is_polar": false, "nearest_neighbours_Å": {"Ta–Ru": 2.61, "La–La": 3.16}, "neighbours": {"La": "4 La at 3.16 Å, 8 Ru at 3.26 Å and 2 Ta at 3.73 Å", "Ta": "8 Ru (4 at 2.61 and 4 at 2.78 Å), 5 Ta (4 at 3.16 and 1 at 3.33 Å) and 1 La at 3.73 Å", "Ru1": "8 Ta at 2.78 Å and 6 Ru (2 at 3.02 and 4 at 3.16 Å)", "Ru2": "4 Ta at 2.61 Å, 5 Ru (1 at 3.02 and 4 at 3.16 Å) and 4 La at 3.26 Å"}, "lowest_mixture_of_other_formulas": [{"formula": "TaRu", "space_group": "P2/m", "share_of_atoms": 0.417, "formation_energy_eV_per_atom": -0.429, "structure_is_from": "our own calculations"}, {"formula": "Ta3Ru5", "space_group": "Pbam", "share_of_atoms": 0.333, "formation_energy_eV_per_atom": -0.401, "structure_is_by_analogy": true}, {"formula": "La2Ru", "space_group": "Pnma", "share_of_atoms": 0.25, "formation_energy_eV_per_atom": -0.319, "structure_is_from": "OQMD"}], "energy_above_that_mixture_meV_per_atom": 13}, "structure": {"cell": {"a": 3.158, "c": 10.787}, "sites": [["La", "1a", 0, 0, 0], ["Ta", "2g", 0, 0, 0.3457], ["Ru", "1d", 0.5, 0.5, 0.5], ["Ru", "2h", 0.5, 0.5, 0.2198]], "relaxed_in": "r²SCAN", "before_relaxation": {"source": "a guess, made by putting other elements into another crystal's structure, and relaxing or resizing it with learned potentials", "space_group": "P4/mmm", "cell": {"a": 3.17, "c": 10.738}, "sites": [["La", "1a", 0, 0, 0], ["Ta", "2g", 0, 0, 0.3434], ["Ru", "1d", 0.5, 0.5, 0.5], ["Ru", "2h", 0.5, 0.5, 0.2182]]}}, "notes_on_the_results": {"notes": ["The formation energy is relative to double hcp La, bcc Ta and hcp Ru.", "The relaxed crystal is itself among the listed phases, one built by analogy with a form of SmTa₂Ru₃.", "No lower state came from starting with parallel or opposed spins."]}, "run_times": {"relaxation_and_ground_state": ["The learned potential PET-MAD, first guess at the structure, which DFT may not use (6 atoms): 9 s on 4 vCPUs (AMD EPYC).", "r²SCAN single point, 10 runs: from 7 s (6 atoms, 288 k-points, light settings) to 23 s (12 atoms, 144 k-points, spin-polarised, light settings) on 4 vCPUs (AMD EPYC), summing to 2.1 min.", "r²SCAN relaxation (6 atoms, 392 k-points, 6 steps): 16 s on 4 vCPUs (AMD EPYC).", "r²SCAN relaxation (6 atoms, 768 k-points, 5 steps): 8 s on 16 vCPUs (AMD EPYC).", "r²SCAN single point with band energies (6 atoms, 400 k-points, bands at 196 k-points): 15 s on 4 vCPUs (AMD EPYC).", "r²SCAN single point with density of states (6 atoms, 243 k-points, 1,944-point k-mesh for the density of states): 12 s on 4 vCPUs (AMD EPYC).", "r²SCAN+SOC single point with density of states (6 atoms, 243 k-points, 1,944-point k-mesh for the density of states): 18 s on 16 vCPUs (AMD EPYC).", "Together these used 19 vCPU-minutes."]}}